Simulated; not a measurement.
{"material": "amorphous SiO₂/largely crystalline HfO₂ with an oxide layer of 75% Ho and 25% Ba", "family": "dipole layers between amorphous silica and largely crystalline hafnia", "design": {"dopant": "Ba", "codopant": "Ho", "share": 75}, "added_cations_1e14_per_cm2": {"Ba": 1.81, "Ho": 5.44}, "method": "Learned potentials made this structure. NEP89 quenched the two films, and PET-MAD relaxed them, and then, with every mass set to 25 u, melted the middle of the stack at 5000 K, held it at 3200 K for 4.5 ps, cooled it to 1400 K in 9 ps and then to 100 K, and relaxed it. r²SCAN in our DFT code at 500 eV (PAW, Γ point, dipole correction) then relaxed it for up to 12 steps, towards 0.12 eV/Å. Atoms tagged 0 stayed where the potentials put them, and those tagged 2 moved as one body. The undoped stacks' and crystalline oxides' values were calculated beforehand in our DFT code, with the same PAW files. A threshold shift is the vacuum step of a blank, which is the same stack with a layer of HfO₂, less this stack's. The learned potential is poor for open 4f shells, so it melted Y in place of Ho, and only the DFT relaxation tells the two apart. There Ho is trivalent, with its 4f electrons held in the core, so their levels are left out of the gap.", "check_against_measurements": "This method missed its check: for six elements, differences between mean shifts were 0.32 V off, where 0.25 was allowed and predicting no change gives 0.44. That supports a large change's direction, and not its size. The other quantities are unchecked. No measured shift was compared for Ba. No measured shift was compared for Ho.", "limits": "There is no silicon channel, gate metal or fixed charge, and the layer was put at the interface by hand. The potentials have no explicit long-range electrostatics. PET-MAD's energies favour large dipoles more than r²SCAN's do, so it probably exaggerates differences between layers. The slab's free faces can set its gap. The melt's height is fixed by an assumed volume for each oxide, which the added thickness mostly repeats.", "note": "This is one small glass. Its step scatters from glass to glass by 0.6 to 1.2 V, depending on the layer, so only the mean of many is a prediction. A state's shares are as our DFT code divides it among the atoms, and another division would give other shares.", "caution": "Some of these results are doubtful; see the notes after them.", "zero_of_the_shifts": "The blank only adds HfO₂ to HfO₂, which should shift nothing, yet its vacuum step lies 0.26 ± 0.05 V from that of the stack with no layer, for an unknown cause. So the zero of these shifts is unsure by about that much, and those from the blank were mostly more negative than the measured ones.", "threshold_shift_of_all_cells_V": {"mean": -0.553, "standard_error": 0.078, "cells": 128, "mean_from_the_stack_with_no_layer": -0.289}, "r2SCAN": {"vacuum_step_hafnia_less_silica_eV": -1.059, "slab_gap_eV": 4.469, "highest_filled_state_shares": {"Si": 0.0, "O": 0.95, "Hf": 0.03, "Ho": 0.02, "Ba": 0.0}, "lowest_empty_state_shares": {"Si": 0.0, "O": 0.39, "Hf": 0.61, "Ho": 0.0, "Ba": 0.0}, "threshold_shift_V": -0.542, "largest_force_left_eV_per_angstrom": 0.494, "dopants": {"Ba": {"effective_coordination_number": 5.57, "oxygen_bond_angstrom": 2.731, "share_of_its_oxygens_on_Si": 0.58, "share_of_its_oxygens_on_Hf": 0.5}, "Ho": {"effective_coordination_number": 5.52, "oxygen_bond_angstrom": 2.234, "share_of_its_oxygens_on_Si": 0.28, "share_of_its_oxygens_on_Hf": 0.72}}, "Si_O_Si_bridges": 43, "oxygens_on_one_Si": 10, "O_O_bonds": 0}, "structure_from_the_learned_potentials": {"cell_angstrom": [10.5, 10.5, 29.0], "elements": "Si Si Si Si O Si O O O O O O O O Si O Si O O O O Si Si O Si O Si Si O Si O Si O O Si O O Si Si O Si O O O Si O Si O O O O O O O O Si O O O Si O O O O O O Si O O O Si O O O O Hf Hf Hf O O Hf O Hf O Hf O O Hf O O Hf Hf O O Hf Hf O O Hf Hf O O O O Hf O O Hf O Hf O O Hf O O O O O O O Hf O O O O Hf Hf O O O O O Hf Hf O O O O O O O O Hf Hf Ho O Ho Ba O O Ho Ba O O O O O Ho Ho O O Ho O", "tags": "1011010101001010100110011001000000101001000111001101111100101101010111101222222221111221111221211111112211122121212122121112112122111222121222221111111111111111111", "positions_angstrom": [[4.084, 0.147, 11.446], [0.029, 0.477, 6.144], [5.524, 2.632, 11.925], [1.514, 1.08, 9.866], [0.359, 4.674, 5.505], [8.615, 2.766, 11.402], [9.82, 3.483, 7.527], [9.11, 1.206, 11.514], [0.684, 6.24, 7.715], [7.413, 9.761, 12.319], [0.181, 1.954, 5.493], [3.672, 9.9, 7.797], [10.252, 7.39, 10.102], [10.15, 7.222, 5.516], [4.459, 3.946, 9.404], [7.643, 7.976, 5.594], [10.344, 6.094, 9.107], [6.54, 6.491, 7.392], [8.519, 3.264, 5.224], [4.909, 10.306, 10.082], [1.62, 7.82, 12.007], [5.299, 6.483, 8.404], [2.772, 0.63, 7.195], [4.851, 3.658, 12.971], [8.675, 10.15, 11.389], [7.267, 3.893, 7.447], [9.726, 9.904, 8.665], [1.577, 3.948, 10.696], [4.418, 3.445, 7.896], [9.18, 8.419, 6.021], [9.658, 9.838, 5.345], [4.358, 3.107, 6.325], [4.987, 6.878, 5.313], [2.139, 1.494, 8.423], [8.75, 2.754, 16.01], [1.559, 10.446, 6.353], [3.846, 9.263, 12.258], [0.732, 6.16, 6.085], [6.57, 6.749, 5.804], [5.335, 7.997, 8.98], [3.713, 6.039, 5.976], [9.44, 8.628, 7.64], [3.912, 6.239, 7.58], [5.141, 2.866, 10.376], [4.243, 9.182, 9.118], [1.95, 4.264, 12.234], [8.556, 4.02, 8.402], [9.779, 0.637, 7.589], [4.923, 1.174, 12.37], [9.939, 6.594, 12.715], [2.232, 6.563, 5.583], [0.918, 2.472, 10.428], [5.376, 5.316, 9.522], [9.854, 9.154, 11.968], [8.412, 3.207, 9.81], [0.042, 7.702, 11.712], [7.074, 5.351, 5.154], [8.817, 5.601, 8.724], [9.476, 3.759, 12.29], [9.993, 3.36, 5.916], [0.54, 4.986, 10.037], [2.64, 0.71, 10.977], [3.708, 4.437, 5.628], [0.559, 10.276, 9.582], [3.584, 1.677, 6.236], [8.042, 1.449, 15.377], [7.146, 3.866, 5.822], [2.96, 4.18, 9.878], [2.996, 8.481, 9.893], [8.529, 9.848, 9.77], [3.097, 8.043, 11.458], [5.812, 2.971, 5.592], [5.672, 3.18, 18.062], [0.568, 6.67, 23.794], [7.571, 6.669, 23.786], [4.071, 0.051, 22.316], [5.82, 2.715, 23.416], [7.57, 0.053, 22.318], [5.82, 4.186, 22.024], [9.323, 6.714, 21.831], [9.32, 2.715, 23.423], [4.042, 2.985, 19.966], [2.575, 6.326, 16.135], [6.007, 5.736, 18.031], [0.771, 9.587, 18.331], [5.822, 6.713, 21.831], [9.321, 4.186, 22.032], [3.91, 5.446, 13.12], [5.568, 8.415, 18.617], [0.584, 5.674, 15.942], [7.401, 9.558, 18.569], [7.571, 5.3, 22.313], [7.566, 3.863, 23.844], [2.59, 8.556, 18.904], [0.571, 5.302, 22.319], [7.493, 4.208, 18.27], [2.225, 5.73, 18.127], [2.52, 3.103, 17.967], [4.003, 4.39, 18.393], [2.337, 1.735, 19.603], [0.471, 2.743, 19.53], [7.733, 8.007, 19.92], [2.317, 1.466, 21.834], [2.319, 9.439, 22.032], [9.342, 1.558, 19.644], [0.638, 0.287, 20.175], [2.222, 0.478, 17.954], [0.568, 0.053, 22.319], [5.822, 1.463, 21.833], [5.984, 6.847, 19.722], [2.317, 6.717, 21.835], [0.512, 5.549, 20.228], [4.07, 5.301, 22.315], [9.163, 5.561, 18.025], [4.072, 6.668, 23.789], [4.001, 6.719, 11.618], [9.319, 9.437, 22.027], [4.071, 3.86, 23.842], [4.077, 0.417, 20.09], [5.821, 9.435, 22.027], [5.731, 1.729, 19.707], [0.229, 7.963, 19.462], [7.528, 5.436, 20.144], [0.57, 1.42, 23.794], [5.977, 0.503, 18.096], [9.281, 6.648, 19.758], [2.32, 2.715, 23.419], [7.617, 2.796, 19.738], [7.569, 9.111, 23.844], [0.567, 9.113, 23.845], [9.311, 10.47, 18.314], [3.771, 7.85, 16.407], [2.076, 6.883, 19.758], [2.319, 7.965, 23.42], [4.071, 9.11, 23.843], [0.57, 3.863, 23.846], [7.89, 7.778, 14.65], [7.57, 1.42, 23.793], [4.062, 5.871, 20.029], [4.069, 1.418, 23.788], [2.32, 4.187, 22.03], [9.32, 1.466, 21.837], [5.821, 7.963, 23.416], [9.319, 7.964, 23.417], [0.329, 4.745, 13.7], [7.908, 8.202, 17.205], [4.089, 9.696, 17.704], [7.224, 6.975, 12.335], [3.905, 4.842, 16.328], [9.085, 2.698, 17.671], [7.495, 9.942, 14.57], [5.424, 2.581, 15.566], [10.16, 3.271, 15.414], [0.525, 8.582, 16.639], [7.108, 2.716, 12.083], [7.587, 3.938, 16.144], [5.363, 6.303, 14.098], [0.524, 4.058, 17.645], [9.494, 7.21, 16.151], [2.367, 5.945, 14.171], [5.76, 9.588, 15.669], [5.941, 7.389, 16.022], [7.521, 0.307, 20.236]]}, "structure_after_r2SCAN": {"cell_angstrom": [10.5, 10.5, 29.0], "elements": "Si Si Si Si O Si O O O O O O O O Si O Si O O O O Si Si O Si O Si Si O Si O Si O O Si O O Si Si O Si O O O Si O Si O O O O O O O O Si O O O Si O O O O O O Si O O O Si O O O O Hf Hf Hf O O Hf O Hf O Hf O O Hf O O Hf Hf O O Hf Hf O O Hf Hf O O O O Hf O O Hf O Hf O O Hf O O O O O O O Hf O O O O Hf Hf O O O O O Hf Hf O O O O O O O O Hf Hf Ho O Ho Ba O O Ho Ba O O O O O Ho Ho O O Ho O", "tags": "1011010101001010100110011001000000101001000111001101111100101101010111101222222221111221111221211111112211122121212122121112112122111222121222221111111111111111111", "positions_angstrom": [[3.984, 0.134, 11.46], [0.029, 0.477, 6.144], [5.266, 2.723, 11.92], [1.469, 1.125, 9.862], [0.359, 4.674, 5.505], [8.342, 2.806, 11.34], [9.82, 3.483, 7.527], [8.744, 1.234, 11.512], [0.684, 6.24, 7.715], [7.001, 9.738, 11.92], [0.181, 1.954, 5.493], [3.672, 9.9, 7.797], [10.135, 7.526, 9.979], [10.15, 7.222, 5.516], [4.337, 3.989, 9.388], [7.643, 7.976, 5.594], [10.311, 6.161, 9.097], [6.54, 6.491, 7.392], [8.519, 3.264, 5.224], [4.811, 10.305, 10.101], [1.337, 8.148, 11.878], [5.299, 6.483, 8.404], [2.772, 0.63, 7.195], [4.531, 3.722, 12.931], [8.36, 10.195, 11.196], [7.267, 3.893, 7.447], [9.726, 9.904, 8.665], [1.495, 4.001, 10.693], [4.418, 3.445, 7.896], [9.18, 8.419, 6.021], [9.658, 9.838, 5.345], [4.358, 3.107, 6.325], [4.987, 6.878, 5.313], [2.139, 1.494, 8.423], [8.209, 2.919, 15.525], [1.559, 10.446, 6.353], [3.724, 9.238, 12.249], [0.732, 6.16, 6.085], [6.57, 6.749, 5.804], [5.316, 7.99, 9.014], [3.713, 6.039, 5.976], [9.44, 8.628, 7.64], [3.912, 6.239, 7.58], [4.895, 2.845, 10.363], [4.187, 9.159, 9.137], [1.785, 4.238, 12.263], [8.556, 4.02, 8.402], [9.779, 0.637, 7.589], [4.809, 1.193, 12.395], [9.599, 6.732, 12.524], [2.232, 6.563, 5.583], [0.842, 2.527, 10.37], [5.321, 5.323, 9.541], [9.511, 9.266, 11.887], [8.264, 3.171, 9.741], [-0.217, 7.86, 11.605], [7.074, 5.351, 5.154], [8.817, 5.601, 8.724], [9.244, 3.814, 12.132], [9.993, 3.36, 5.916], [0.473, 5.115, 10.123], [2.557, 0.752, 11.007], [3.708, 4.437, 5.628], [0.505, 10.312, 9.621], [3.584, 1.677, 6.236], [7.637, 1.552, 14.911], [7.146, 3.866, 5.822], [2.827, 4.26, 9.806], [2.943, 8.441, 9.882], [8.404, 9.942, 9.594], [2.879, 8.029, 11.475], [5.812, 2.971, 5.592], [4.922, 3.429, 17.433], [-0.226, 6.934, 23.176], [6.778, 6.934, 23.169], [3.277, 0.315, 21.698], [5.026, 2.98, 22.799], [6.777, 0.317, 21.7], [5.026, 4.45, 21.406], [8.529, 6.979, 21.213], [8.526, 2.979, 22.806], [3.279, 3.268, 19.332], [1.711, 6.963, 15.665], [5.266, 5.992, 17.404], [0.008, 9.837, 17.765], [5.028, 6.978, 21.213], [8.527, 4.451, 21.415], [3.479, 5.459, 13.449], [4.88, 8.643, 17.973], [-0.084, 5.859, 15.469], [6.666, 9.789, 18.047], [6.777, 5.565, 21.696], [6.773, 4.127, 23.226], [1.822, 8.819, 18.417], [-0.223, 5.567, 21.702], [6.75, 4.438, 17.638], [1.521, 6.01, 17.535], [1.784, 3.359, 17.339], [3.26, 4.671, 17.67], [1.582, 2.027, 19.004], [-0.24, 2.999, 19.023], [6.87, 8.328, 19.524], [1.523, 1.731, 21.216], [1.526, 9.703, 21.415], [8.606, 1.811, 19.044], [-0.146, 0.518, 19.554], [1.434, 0.724, 17.376], [-0.225, 0.317, 21.702], [5.028, 1.727, 21.216], [5.201, 7.078, 19.136], [1.523, 6.982, 21.218], [-0.317, 5.834, 19.587], [3.277, 5.566, 21.697], [8.443, 5.734, 17.445], [3.278, 6.932, 23.172], [3.605, 6.625, 11.734], [8.526, 9.702, 21.41], [3.277, 4.125, 23.224], [3.299, 0.664, 19.476], [5.027, 9.7, 21.409], [4.964, 2.048, 19.118], [-0.544, 8.244, 18.892], [6.745, 5.716, 19.515], [-0.224, 1.685, 23.177], [5.194, 0.764, 17.565], [8.425, 7.004, 19.094], [1.526, 2.979, 22.802], [6.842, 3.063, 19.137], [6.775, 9.376, 23.226], [-0.227, 9.377, 23.227], [8.571, 10.695, 17.686], [3.172, 8.291, 15.882], [1.27, 7.109, 19.182], [1.525, 8.23, 22.803], [3.277, 9.374, 23.226], [-0.223, 4.127, 23.229], [7.377, 7.98, 14.329], [6.777, 1.684, 23.176], [3.298, 6.113, 19.405], [3.276, 1.683, 23.171], [1.527, 4.452, 21.413], [8.526, 1.73, 21.219], [5.027, 8.228, 22.799], [8.526, 8.228, 22.799], [-0.013, 4.914, 13.435], [7.443, 8.173, 17.059], [3.3, 9.969, 17.346], [6.678, 6.96, 12.063], [3.112, 5.234, 15.609], [8.423, 2.907, 17.197], [7.181, 10.09, 14.064], [4.995, 2.154, 15.197], [9.653, 3.452, 15.063], [0.076, 8.582, 16.117], [6.85, 2.898, 12.033], [6.976, 4.018, 15.58], [5.057, 6.464, 13.971], [-0.179, 4.339, 17.159], [8.853, 7.296, 15.708], [1.777, 6.436, 13.796], [5.515, 9.9, 15.277], [5.356, 7.735, 15.678], [6.788, 0.576, 19.617]]}, "notes_on_the_results": {"known_limit": "Where our DFT code holds a lanthanide's 4f shell in the core, it uses pslibrary's PAW files with an added f projector. That projector was set by agreement with VASP, so a repeat in VASP isn't wholly independent. "}, "run_times": ["melt and quench of 2 cells with the learned potential PET-MAD, 64 runs (163 atoms): 2,783 to 5,676 s each on 4 vCPUs (AMD EPYC, Intel Xeon).", "r²SCAN relaxation in our DFT code, 128 runs (163 atoms): 131 to 1,271 s each on 16 vCPUs (AMD EPYC, Intel Xeon).", "HSE06 single point in our DFT code, 4 runs (163 atoms): 660 to 1,453 s each on 16 vCPUs (Intel Xeon)."]}